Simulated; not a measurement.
{"formula": "Cs2NaYBr6", "space_group": "Fm-3m", "property": "Seebeck coefficient against doping and temperature", "of": {"carriers": "holes"}, "method": {"name": "Boltzmann equation at a constant relaxation time, on HSE06's bands with spin–orbit coupling, as our own script fitted them to its levels and r²SCAN's", "program": "The DFT code and BoltzTraP2 26.3.1", "known_error": "In our only tests with gaps over 1 eV in r²SCAN, on three oxides and TiCoSb, whose gaps reach 2.2 eV, it fell short of all 14 measured coefficients, typically by a third."}, "notes": ["BoltzTraP2 interpolated the bands from 24 k-points that symmetry leaves distinct, and misses further points near the edges by about 1 meV.", "Each mass is that of one parabolic band with as many holes and the same conductivity or Seebeck coefficient.", "While one sign of carrier conducts, the coefficient depends on how the relaxation time changes with energy, and not on its length. The second set of values has scattering in proportion to the density of states, which in doped crystals missed measurements by more, nearly always falling short, and sometimes had the wrong sign.", "Doping only moves the Fermi level in the static crystal's bands, which is crude at 10²¹ per cm³. Phonon drag and polarons are left out, and whether the crystal can be so doped or so heated isn't calculated.", "The remaining notes are on the crystal's structure and ground state.", "The gap of a halide in r²SCAN+rVV10 is typically 25 to 35% too narrow, by our tests."], "caution": "Some of these results are doubtful; see the notes after them.", "structure": {"cell": {"a": 11.211}, "sites": [["Cs", "8c", 0.25, 0.25, 0.25], ["Na", "4a", 0, 0, 0], ["Y", "4b", 0.5, 0.5, 0.5], ["Br", "24e", 0.2532, 0, 0]], "relaxed_in": "r²SCAN+rVV10", "starting_structure": "a measured one from the Crystallography Open Database"}, "values": {"net_doping_per_cm3": [1e+18, 1e+19, 1e+20, 1e+21], "seebeck_coefficient_microvolt_per_K": {"300 K": [645, 448, 259, 108], "600 K": [743, 545, 348, 160], "900 K": [786, 587, 389, 195]}, "seebeck_coefficient_with_scattering_by_density_of_states_microvolt_per_K": {"300 K": [558, 361, 177, 66], "600 K": [671, 473, 279, 108], "900 K": [728, 530, 333, 146]}, "conductivity_over_relaxation_time_1e18_per_ohm_m_s": {"300 K": [0.017, 0.17, 1.7, 15], "600 K": [0.014, 0.14, 1.4, 13], "900 K": [0.011, 0.11, 1.1, 10]}, "fermi_level_below_the_valence_band_top_eV": {"300 K": [-0.12, -0.06, 0.0, 0.1], "600 K": [-0.32, -0.2, -0.07, 0.07], "900 K": [-0.53, -0.35, -0.17, 0.02]}, "conductivity_mass_in_electron_masses": {"300 K": [1.7, 1.7, 1.7, 1.9], "600 K": [2.0, 2.0, 2.0, 2.2], "900 K": [2.5, 2.5, 2.5, 2.7]}, "seebeck_mass_in_electron_masses": {"300 K": [3.2, 3.2, 3.4, 4.0], "600 K": [3.5, 3.5, 3.5, 3.4], "900 K": [3.2, 3.2, 3.2, 3.1]}, "highest_power_factor_over_relaxation_time_1e10_W_per_m_K2_s": {"300 K": 18, "600 K": 33, "900 K": 39}, "doping_at_that_power_factor_per_cm3": {"300 K": 7e+20, "600 K": 9e+20, "900 K": 1e+21}, "seebeck_coefficient_at_that_power_factor_microvolt_per_K": {"300 K": 127, "600 K": 172, "900 K": 195}, "gap_of_these_bands_eV": 5.33}, "ground_state": {"method": "r²SCAN+rVV10", "program": "dft", "energy_above_hull_meV_per_atom": 0, "magnetic_order": "none"}, "notes_on_the_results": {"notes": ["The bands are r²SCAN's, corrected by a fit to HSE06's own levels at 25 k-points. Near the edges the fit misses a point that is left out of it by about 2 meV, on average.", "The bands have a gap of 5.33 eV, against a gap of 4.60 eV in r²SCAN with spin–orbit coupling.", "Within 0.3 eV of their top, the valence bands have maxima at Γ (one valley, shared by 2 bands), at Γ (one valley, shared by 2 bands, 0.16 eV lower) and at Γ (one valley, 0.29 eV lower).", "The highest power factor is sought among the dopings of 10¹⁷ to 10²¹ per cm³ that give the coefficient the carriers' own sign, and leave the Fermi level within 0.5 eV of the gap. At 900 K it is still rising at one of those limits."]}, "run_times": {"this_property": ["r²SCAN single point, 2 runs (10 atoms): 7 s (3×3×3 k-mesh) and 9 s (5×5×5 k-mesh) on 4 vCPUs (AMD EPYC).", "r²SCAN single point with band energies, 2 runs (10 atoms, 3×3×3 k-mesh): 7 s (bands at 2 k-points) and 9 s (bands at 20 k-points) on 4 vCPUs (AMD EPYC).", "r²SCAN+SOC single point with band energies, 2 runs (10 atoms, 3×3×3 k-mesh): 8 s (bands at 10 k-points) and 15 s (bands at 34 k-points) on 16 vCPUs (AMD EPYC).", "r²SCAN+SOC single point with band energies (10 atoms, 3×3×3 k-mesh, bands at 3 k-points): 12 s on 4 vCPUs (AMD EPYC).", "Gaussian-process model of a hybrid's correction to the bands, 3 runs: 1 to 2 s each on 4 vCPUs (AMD EPYC), summing to 4 s.", "HSE06+SOC single point with band energies, 2 runs (10 atoms, 16 k-points, light settings): 37 s (bands at 2 k-points) and 1.8 min (bands at 20 k-points) on 16 vCPUs (AMD EPYC).", "BoltzTraP2, band interpolation and Boltzmann transport (10 atoms, 15 bands, 24 irreducible k-points): 3 s on 4 vCPUs (AMD EPYC).", "BoltzTraP2, band interpolation and search for valleys (10 atoms, 15 bands, 24 irreducible k-points): 2 s on 4 vCPUs (AMD EPYC).", "Together these used 48 vCPU-minutes."]}}